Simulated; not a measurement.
{"formula": "YFeCo3B", "space_group": "P6/mmm", "property": "magnetic moments under pressure", "method": {"name": "r²SCAN, from cells of slightly less and more volume with the shape and atoms relaxed, at 0 K", "program": "dft", "known_error": "In our tests of r²SCAN on three strongly magnetic metals, the net moment's fall with pressure was within 12% of the measured one in two of them, but three times too small in YFe₂, and in 29 crystals whose d ln m/d ln V was 1 or more, another meta-GGA found no magnetic order in half, and typically differed by a factor of two in the rest."}, "notes": ["The remaining notes are on the crystal's structure and ground state.", "r²SCAN puts the magnetic metals Cr, Fe and Co too low in energy beside many of their compounds, so one that has been made can seem unstable, most of all where that element is among its competing phases.", "r²SCAN can give a metal moments that are too large, or that the real one lacks, and can choose the wrong order."], "values": {"log_moment_slope_with_log_volume": 0.91, "hydrostatic_bulk_modulus_GPa": 161}, "structure": {"cell": {"a": 5.061, "c": 6.804}, "sites": [["Y", "1a", 0, 0, 0], ["Y", "1b", 0, 0, 0.5], ["Fe", "2c", "1/3", "2/3", 0], ["Co", "6i", 0.5, 0, 0.2869], ["B", "2d", "1/3", "2/3", 0.5]], "relaxed_in": "r²SCAN", "starting_structure": "a calculated one from the Materials Project"}, "ground_state": {"method": "r²SCAN", "program": "dft", "energy_above_hull_meV_per_atom": 74, "magnetic_order": "antiferromagnetic"}, "notes_on_the_results": {"notes": ["With 2% less and more volume (steps of 0.02 in ln V), and the shape and atoms relaxed, in the same magnetic order, the pressure changes by +3.36 and −3.08 GPa, which is a bulk modulus of 161 GPa. Each 1% of volume changes a by 0.37% and c by 0.26%.", "The integral of the spin density's size, which is 1.38 μB per atom, changes by −1.85% when squeezed and by +1.79% when stretched, so d ln m/d ln V is 0.91."]}, "run_times": {"this_property": ["r²SCAN relaxation in a fixed cell, 5 runs (24 atoms, 400 k-points, spin-polarised): from 34 s (1 step) to 74 s (3 steps) on 16 vCPUs (AMD EPYC), summing to 4.1 min."]}}